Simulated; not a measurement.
{"formula": "Sr2IrSi2", "space_group": "C2/m", "property": "relaxed structure and formation energy", "method": {"name": "r²SCAN", "program": "dft", "known_error": "On alloys and other crystals with few anions or none in our tests, it missed measured formation enthalpies by 0.05 eV per atom and volumes by 1.5% on average. Its competing phases and elements may have used any of our builds. Put on one zero, their energies agreed within 0.13 meV per atom in nine of ten, but about one magnetic run in fifty ended in another state."}, "notes": ["The values with spin–orbit coupling rest on a further run, with no atom moved. All the others leave it out.", "The hull is built from a list of measured and predicted phases of these elements, in the same method. Most of those were relaxed by a learned potential and then loosely by DFT, which in a few left the potential's cell as it was.", "In our tests the cohesive energies of 22 transition metals missed by 0.4 eV per atom on average, and a compound carries its elements' errors in proportion.", "The states at the Fermi level are averaged over about 0.1 eV.", "A label such as Sr1 counts that element's sites, in the structure's order.", "The formation energy is relative to fcc Sr (ferromagnetic in r²SCAN, unlike the real metal; the moments lower that metal by about 8 meV per Sr atom), fcc Ir and diamond Si.", "Our list of phases has no other structure of this formula, so none was compared."], "values": {"formation_energy_eV_per_atom": -0.637, "energy_above_hull_meV_per_atom": 91, "cohesive_energy_eV_per_atom": 4.65, "band_gap_eV": 0.0, "states_at_fermi_level_per_eV_per_atom": 0.34, "unenhanced_sommerfeld_coefficient_mJ_per_K2_per_mol_of_atoms": 0.8, "density_g_per_cm3": 5.89, "volume_Å3_per_atom": 23.89, "magnetic_order": "none", "formation_energy_with_spin_orbit_eV_per_atom": -0.63, "band_gap_with_spin_orbit_eV": 0.0, "states_at_fermi_level_with_spin_orbit_per_eV_per_atom": 0.34, "dimensions_of_bonding": 3, "is_polar": false, "nearest_neighbours_Å": {"Ir–Si": 2.36, "Sr–Si": 2.99}, "neighbours": {"Sr1": "7 Si at 3.15 to 3.55 Å, 4 Ir (1 at 3.30, 2 at 3.33 and 1 at 3.58 Å) and 4 Sr (1 at 3.51, 2 at 3.90 and 1 at 3.93 Å)", "Sr2": "6 Si (5 at 2.99 to 3.18 and 1 at 3.85 Å), 2 Ir at 3.46 Å and 6 Sr at 3.76 to 3.98 Å", "Ir": "4 Si (1 at 2.36, 2 at 2.41 and 1 at 2.51 Å), 2 Ir at 3.23 Å and 6 Sr at 3.30 to 3.58 Å", "Si1": "3 Ir (1 at 2.36 and 2 at 2.41 Å), 6 Sr at 2.99 to 3.55 Å and 2 Si at 3.52 Å", "Si2": "1 Ir at 2.51 Å, 1 Si at 2.60 Å (Ir–Si–Si 126°) and 7 Sr (6 at 3.12 to 3.18 and 1 at 3.85 Å)"}, "lowest_mixture_of_other_formulas": [{"formula": "SrIr2Si2", "space_group": "I4/mmm", "share_of_atoms": 0.5, "formation_energy_eV_per_atom": -0.959, "structure_is_by_analogy": true}, {"formula": "Sr2Si", "space_group": "Pnma", "share_of_atoms": 0.3, "formation_energy_eV_per_atom": -0.463, "structure_is_from": "the Materials Project"}, {"formula": "SrSi", "space_group": "Cmcm", "share_of_atoms": 0.2, "formation_energy_eV_per_atom": -0.547, "structure_is_from": "the Materials Project"}], "energy_above_that_mixture_meV_per_atom": 91}, "structure": {"cell": {"a": 12.131, "b": 4.332, "c": 10.649, "beta": 121.36}, "sites": [["Sr", "4i", 0.0089, 0, 0.1696], ["Sr", "4i", 0.1812, 0, 0.6008], ["Ir", "4i", 0.2835, 0, 0.1277], ["Si", "4i", 0.3192, 0, 0.9295], ["Si", "4i", 0.5096, 0, 0.6272]], "relaxed_in": "r²SCAN", "before_relaxation": {"source": "a guess, made by putting other elements into a known structure and scaling its cell", "space_group": "C2/m", "cell": {"a": 11.249, "b": 4.446, "c": 10.623, "beta": 119.46}, "sites": [["Sr", "4i", 0.0054, 0, 0.1762], ["Sr", "4i", 0.1844, 0, 0.6088], ["Ir", "4i", 0.2759, 0, 0.1297], ["Si", "4i", 0.3492, 0, 0.937], ["Si", "4i", 0.493, 0, 0.6228]]}}, "notes_on_the_results": {"notes": ["DFT reaches this structure both by itself and after a learned potential has taken the relaxation's first steps. No distortion of lower symmetry was looked for, except any that an order of spins or orbitals brings, so the crystal may be unstable against one.", "No lower state came from starting with parallel or opposed spins."]}, "run_times": {"relaxation_and_ground_state": ["The learned potential PET-MAD, first guess at the structure, which DFT may not use (10 atoms): 14 s on 4 vCPUs (AMD EPYC).", "r²SCAN single point, 3 runs (10 atoms): from 12 s (160 k-points, light settings) to 16 s (50 k-points, spin-polarised) on 4 vCPUs (AMD EPYC), summing to 44 s.", "r²SCAN single point, 8 runs: from 7 s (10 atoms, 160 k-points, spin-polarised, light settings) to 15 s (20 atoms, 80 k-points, spin-polarised, light settings) on 16 vCPUs (AMD EPYC), summing to 93 s.", "r²SCAN relaxation, 3 runs (10 atoms): from 6 s (72 k-points, 2 steps) to 13 s (160 k-points, 6 steps) on 16 vCPUs (AMD EPYC), summing to 30 s.", "r²SCAN single point with band energies (10 atoms, 200 k-points, bands at 276 k-points): 13 s on 16 vCPUs (AMD EPYC).", "r²SCAN single point with density of states (10 atoms, 100 k-points, 800-point k-mesh for the density of states): 11 s on 16 vCPUs (AMD EPYC).", "r²SCAN+SOC single point with density of states (10 atoms, 100 k-points, 800-point k-mesh for the density of states): 49 s on 16 vCPUs (AMD EPYC).", "Together these used 56 vCPU-minutes."]}}